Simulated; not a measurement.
{"formula": "CdSnAs1.5P0.5", "space_group": "I-42d", "property": "random alloy", "of": {"alloy": "CdSn(As1-xPx)2", "x": 0.25}, "method": {"name": "r²SCAN+rVV10 on a special quasirandom cell of 80 atoms, at 0 K and without the entropy of mixing; the gap is HSE06's without spin–orbit coupling, self-consistent on one k-point, plus what a dense mesh adds in the end members, and with degenerate band edges averaged", "program": "The DFT code, and icet 4.0 for the arrangement", "known_error": "In our tests on 14 alloys of tetrahedral semiconductors, the gap (with spin–orbit coupling, where that was calculated) was on average 0.2 eV narrower than the measured one (mostly at low temperature); and six alloys' interaction parameters lay on average 0.03 eV from those fitted to phase diagrams, usually above."}, "notes": ["The distances are means over each shared site's 4 nearest atoms."], "values": {"band_gap_eV": 0.49, "band_gap_with_spin_orbit_eV": null, "gap_type": "direct", "valence_top_at": "Γ", "conduction_bottom_at": "Γ", "bowing_at_this_x_eV": null, "end_members_gaps_in_this_structure_eV": {"CdSnAs2": 0.27, "CdSnP2": 1.2}, "mixing_energy_meV_per_atom": 2.3, "interaction_parameter_eV_per_shared_site": 0.025, "formation_energy_eV_per_atom": -0.174, "density_g_per_cm3": 5.47, "volume_Å3_per_atom": 27.24, "volume_above_vegards_law_percent": -0.1, "mean_nearest_neighbour_distances_Å": {"Cd–As": 2.64, "Cd–P": 2.57, "Sn–As": 2.61, "Sn–P": 2.53}}, "structure": {"cell": {"a": 6.062, "c": 11.861}, "sites": [["Cd", "4a", 0, 0, 0], ["Sn", "4b", 0, 0, 0.5], [{"As": 0.75, "P": 0.25}, "8d", 0.2546, 0.25, 0.125]], "relaxed_in": "r²SCAN+rVV10", "starting_structure": "one between the relaxed CdSnAs2 and CdSnP2, both begun in the structure of CdSnAs2, which is a calculated one from the Materials Project"}, "ground_state": {"method": "r²SCAN+rVV10", "program": "dft", "energy_above_hull_meV_per_atom": 2}, "notes_on_the_results": {"notes": ["The gap with spin–orbit coupling has no value, since the coupling was calculated in r²SCAN+rVV10, whose gap is too small here, beside the coupling's strength in these elements, for its change to be carried over safely to HSE06.", "The bowing has no value, since CdSnAs2's gap is so narrow that its bands may be inverted. Taken as they stand, the gaps would give 0.08 eV.", "The structure is the supercell's average, in CdSnAs2's symmetry, and the atoms lie up to 0.15 Å from its sites. A learned potential took the relaxation's first steps, and DFT finished it.", "The formation energy is relative to hcp Cd, grey Sn, grey As and black P (measured enthalpies usually start from red P or else from white P, which lies higher).", "Another structure of this formula, one from OQMD in space group C2, is level with the crystal, and has nearly the same volume."]}, "run_times": {"this_property": ["r²SCAN+rVV10 single point, 4 runs (8 atoms): from 13 s (36 k-points, spin-polarised) to 29 s (432 k-points) on 4 vCPUs (Intel Xeon), summing to 80 s.", "r²SCAN+rVV10 relaxation (8 atoms, 75 k-points, 5 steps): 15 s on 4 vCPUs (Intel Xeon).", "r²SCAN+rVV10 relaxation (8 atoms, 200 k-points, 3 steps): 16 s on 16 vCPUs (Intel Xeon).", "r²SCAN+rVV10 single point with band energies, 2 runs (8 atoms, 200 k-points): 14 s (bands at 112 k-points) and 22 s (bands at 301 k-points) on 16 vCPUs (Intel Xeon).", "r²SCAN+rVV10 single point with band energies, 5 runs: from 10 s (8 atoms, 200 k-points, bands at 3 k-points) to 5.4 min (80 atoms, 1 k-point, bands at 5 k-points) on 4 vCPUs (Intel Xeon), summing to 6.3 min.", "r²SCAN+rVV10 single point with density of states (8 atoms, 75 k-points, 600-point k-mesh for the density of states): 29 s on 4 vCPUs (Intel Xeon).", "r²SCAN+rVV10+SOC single point with density of states (8 atoms, 75 k-points, 600-point k-mesh for the density of states): 40 s on 16 vCPUs (AMD EPYC).", "r²SCAN+rVV10+SOC single point with band energies, 2 runs: 23 s (8 atoms, 75 k-points, bands at 9 k-points) and 3.8 min (80 atoms, 1 k-point, bands at 1 k-point) on 16 vCPUs (Intel Xeon).", "r²SCAN+rVV10+SOC single point with band energies, 2 runs (8 atoms, 10 k-points, bands at 2 k-points): 26 to 41 s each on 4 vCPUs (Intel Xeon).", "The learned potential PET-MAD, first guess at the structure, which DFT may not use (8 atoms): 12 s on 4 vCPUs (AMD EPYC).", "r²SCAN+rVV10 single point, 5 runs (8 atoms): from 9 s (75 k-points, spin-polarised) to 16 s (80 k-points) on 4 vCPUs (AMD EPYC), summing to 62 s.", "r²SCAN+rVV10 relaxation (8 atoms, 5×5×5 k-mesh, 5 steps): 16 s on 4 vCPUs (AMD EPYC).", "r²SCAN+rVV10 relaxation (80 atoms, 2×2×2 k-mesh, 4 steps): 2.0 min on 16 vCPUs (AMD EPYC).", "r²SCAN+rVV10 single point with band energies, 2 runs (8 atoms, 147 k-points): 9 s (bands at 3 k-points) and 20 s (bands at 70 k-points) on 4 vCPUs (AMD EPYC).", "The learned potential PET-MAD, relaxations of the shaken end members, with the choice of their supercell (80 atoms): 76 s on 4 vCPUs (AMD EPYC).", "HSE06 single point with band energies, 2 runs (8 atoms, 75 k-points, bands at 2 k-points): 65 s to 3.4 min each on 4 vCPUs (Intel Xeon).", "HSE06 single point with band energies, 2 runs (8 atoms, 10 k-points, bands at 2 k-points): 29 to 40 s each on 16 vCPUs (Intel Xeon).", "icet and the learned potential PET-MAD, search for a special quasirandom structure, and its relaxation to start DFT from (80 atoms): 93 s on 4 vCPUs (AMD EPYC).", "HSE06 single point with unfolded bands (80 atoms, 1 k-point, bands at 1 k-point): 18 min on 32 vCPUs (AMD EPYC).", "HSE06 single point with unfolded bands (80 atoms, 1 k-point, bands at 1 k-point): 25 min on 60 vCPUs (Intel Xeon).", "Together these used 38 vCPU-hours.", "Of these, the runs added for a random alloy's supercell (methods run: r²SCAN+rVV10, a learned potential, HSE06, r²SCAN+rVV10+SOC) used 37 vCPU-hours.", "A calculation may also rest on runs that weren't added for it.", "Its runs, timed or not, include those on its pure end members."]}}